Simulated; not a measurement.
{"property": "hyperfine couplings of a paramagnetic defect, as ESR and ENDOR would see them", "host": "diamond", "formula": "C", "defect": "Ge on a site of C next to an interstitial C", "symbol": "Ge_C–C_i", "charge": -1, "spin_S": "1/2", "method": "Every coupling is calculated by DFT, and not measured, in the plane-wave PAW program VASP 6.6.1 (a patched build), with the tensors as in Szász, Hornos, Marsman and Gali (Phys. Rev. B 88, 075202). Each is under its method's name: the screened hybrid HSE06; DD-PBE0, an unscreened hybrid with a share of 1/ε∞ = 0.173 of exact exchange (with ε∞ from r²SCAN in our DFT code); the meta-GGA r²SCAN; or the GGA PBEsol. With less exact exchange a trapped carrier tends to spread further. The cell has 216 sites, on r²SCAN's lattice from our DFT code, with the Γ point alone, a cutoff of 400 eV and the PAW files C and Ge_d_GW. The starting structure and the spin came from an earlier search over sites, shapes and spins, in r²SCAN and HSE06 in our DFT code. HSE06 relaxed it at that spin, aiming at forces under 0.05 eV/Å. Each method was then made self-consistent at that one structure and spin, from HSE06's orbitals. The contact term includes VASP's perturbative term for the core's polarisation at C, which VASP finds with a GGA's potential in every method. It leaves out the frozen core's polarisation at Ge. The calculation is scalar-relativistic, with no spin–orbit coupling, and so has no g shift and no orbital term. It has no vibrations either. Nuclear spins, moments and abundances are from EasySpin's table, after Stone (IAEA INDC(NDS)-0658 and 0650).", "lab_check": "For nuclei other than transition-metal guests' own, the method passed its check against 73 measured couplings of 45 centres: HSE06's median error in a coupling's size was 7%, with 65 within 30%. DD-PBE0's was 7%, r²SCAN's 10% and PBEsol's 19%. HSE06's median error in 16 measured quadrupole couplings' sizes was 8%, and 58 of 71 centres had the point group of their source's model. Signs weren't checked, and many of the measured values were read from abstracts or from others' tables. Another 8 measured centres have no finished calculation.", "known_error": "In tests in HSE06 on a few centres, the largest coupling of the atom with the most spin changed by up to 7% in a cell twice as large (5 centres, in SiC, AlN, Si₃N₄ and HfO₂), by up to 3% with a higher cutoff and finer grids (9 centres), and by under 1% when relaxed further (10). In the first two of those tests, weaker couplings changed by up to 11% and 6%. All of those were at the Γ point. For five more centres in smaller cells of InGaZnO₄, In₂O₃ and ZnO, three of them at a mean-value point, the higher cutoff and finer grids changed none by over 4%. In narrower gaps the spin reaches further, and the errors are larger: for Se⁺ in Si, in PBEsol, 512 sites on a mesh changed the nearest Si's coupling by about 20%, and a weaker one by over a factor of two. Each PAW file was tested on a few small radicals or free ions, against all-electron X2C in PySCF in the same functional, with the coupling's operator by our own code. Each isotope below has VASP's error in a for the worst test with s-like spin, and for the worst with pure p or d spin, whose a comes from polarisation alone, where there was such a test. Those errors are percentages of the all-electron HSE06 value, and a positive one lies on the side away from zero. With p or d spin, much of r²SCAN's and PBEsol's difference from HSE06 in a is this error in the core's treatment, so b and the atoms' spins compare the functionals more fairly. The field gradients weren't tested in that way. Quadrupole couplings of B, Zn, Ga, Ge and In may be somewhat off. Searching 61 defects again, with three times the random moves, found a lower state at 7 of their 183 stable charges (4%).", "definitions": "Couplings are for H = S·A·I, with the state's whole spin S, and include the sign of the isotope's magnetic moment. The isotropic part a is the contact term. The axial part b is half of the dipolar principal value of largest size, so an axial tensor has a + 2b along its axis and a − b across it. At g = 2, 28.0 MHz splits a line by 1 mT. Vzz is the electric field gradient's principal value of largest size, and η is |Vxx − Vyy|/|Vzz|. In the methods other than HSE06, b and Vzz are from the principal values whose axes lie nearest to HSE06's. An atom's spin is the net spin, in electrons, of all the space that is nearer to it than to any other atom, so a vacancy's is shared among its neighbours. The parts by angular momentum are those within its PAW sphere, which misses much of a diffuse orbital and can take in some of a neighbour's. Places are in Å from the defect's middle. They and the axes are in the Cartesian frame of the primitive cell below. A small v is a vacancy.", "structure_in_HSE06": {"in_words": "One Ge lies on a 4-fold site of C, with 5 C at 1.80 to 2.08 Å. One C lies 0.68 Å from a 4-fold site of C, with 3 C at 1.33 to 1.40 Å. Those two atoms are 2.43 Å apart. Of the host's other atoms, these have drawn apart: C–C from 1.54 to 2.17 Å and C–C from 1.54 to 2.38 Å.", "atoms_as_element_x_y_z_spin": ["C -0.63 -0.66 -0.63 0.66", "Ge 1.02 0.04 1.02 0.00", "C -0.39 0.62 -0.39 0.00", "C -1.56 -1.09 -1.56 0.00", "C 0.22 -1.37 0.23 0.00", "C 0.16 1.06 2.22 0.00", "C 2.22 1.06 0.16 0.00", "C 2.16 -0.97 2.16 0.00"]}, "spin_on_all_atoms_by_element": {"HSE06": {"C": 1.0, "Ge": 0.0}, "DD-PBE0": {"C": 1.0, "Ge": 0.0}, "r²SCAN": {"C": 1.0, "Ge": 0.0}, "PBEsol": {"C": 1.0, "Ge": 0.0}}, "isotopes": {"¹³C": {"I": "1/2", "γ/2π_MHz/T": 10.708, "natural_abundance_percent": 1.07, "tests_on_radicals": {"with s-like spin": {"all_electron_a_in_HSE06_MHz": 288, "VASP's_error_percent": {"HSE06": 1, "r²SCAN": 9, "PBEsol": 5}}, "with pure p spin": {"all_electron_a_in_HSE06_MHz": 83.2, "VASP's_error_percent": {"HSE06": 5, "r²SCAN": 40, "PBEsol": 19}}, "VASP's_error_in_b_in_HSE06_percent": 3}}, "⁷³Ge": {"I": "9/2", "γ/2π_MHz/T": -1.49, "Q_barn": -0.19, "natural_abundance_percent": 7.73, "tests_on_radicals": {"with s-like spin": {"all_electron_a_in_HSE06_MHz": -209, "VASP's_error_percent": {"HSE06": -3, "r²SCAN": -4, "PBEsol": 0}}, "with pure p spin": {"all_electron_a_in_HSE06_MHz": -60.2, "VASP's_error_percent": {"HSE06": -12, "r²SCAN": -18, "PBEsol": 1}}, "VASP's_error_in_b_in_HSE06_percent": -1}}}, "about_the_shells": "No symmetry was imposed on the runs. The approximate point group has those of the crystal's operations that keep the nearby atoms within 0.07 Å (0.2 Å in a flexible network, if its bonds match), and the main spins and their couplings within 15%, in HSE06 or on a mesh if one was run. Spins and tensors are averaged over it, since the supercell and its k-point often have less symmetry than the defect. Where they split like nuclei by more than that, the group found is too low. A shell is the nuclei of one element that lie about as far from the defect's middle and whose principal values match within about 5% of the largest, by symmetry or by chance. Its values are their mean, and its place, neighbours and axis are those of one of them. Only the defect's own atoms, those with the most spin and the most strongly coupled are given, and none that lies nearly as close to the defect's image in the next cell. The values are for one frozen structure, whose spin can be gathered on fewer atoms than ESR finds. A real centre that hops or tunnels between like distortions shows their average, and one on another of the host's sites may differ.", "approximate_point_group": "Cs", "shells": [{"nucleus": "¹³C", "count": 1, "role": "the defect's own and the one with the most spin in HSE06", "place_Å": "-0.63 -0.66 -0.63", "neighbours": "3 C at 1.33 to 1.40 Å", "spin_on_each_atom": {"HSE06": 0.659, "DD-PBE0": 0.648, "r²SCAN": 0.662, "PBEsol": 0.6}, "spin_in_its_sphere_in_HSE06": {"s": 0.025, "p": 0.422}, "isotropic_a_MHz": {"HSE06": 79.1, "DD-PBE0": 70.9, "r²SCAN": 127, "PBEsol": 48.4}, "core's_part_of_a_in_HSE06_MHz": -92.3, "axial_b_MHz": {"HSE06": 78.2, "DD-PBE0": 77.5, "r²SCAN": 80.6, "PBEsol": 71.8}, "principal_values_in_HSE06_MHz": [236, 1.28, 0.51], "axis_of_b_in_HSE06": "-0.71 0.00 0.71"}, {"nucleus": "¹³C", "count": 1, "role": "the defect's own", "place_Å": "-0.39 0.62 -0.39", "from_the_nearest_atom_with_the_most_spin_Å": 1.33, "neighbours": "3 C at 1.33 to 1.44 Å and 1 Ge at 2.08 Å", "spin_on_each_atom": {"HSE06": 0.001, "DD-PBE0": 0.002, "r²SCAN": -0.004, "PBEsol": 0.008}, "spin_in_its_sphere_in_HSE06": {"s": -0.004, "p": -0.014}, "isotropic_a_MHz": {"HSE06": -26.6, "DD-PBE0": -24.6, "r²SCAN": -25.6, "PBEsol": -19.5}, "core's_part_of_a_in_HSE06_MHz": 2.5, "axial_b_MHz": {"HSE06": -2.2, "DD-PBE0": -2.25, "r²SCAN": -2.01, "PBEsol": -2.36}, "principal_values_in_HSE06_MHz": [-31.0, -24.9, -23.8], "axis_of_b_in_HSE06": "0.70 -0.17 0.70"}, {"nucleus": "⁷³Ge", "count": 1, "role": "the defect's own", "place_Å": "1.02 0.04 1.02", "from_the_nearest_atom_with_the_most_spin_Å": 2.43, "neighbours": "5 C at 1.80 to 2.08 Å", "spin_on_each_atom": {"HSE06": 0.003, "DD-PBE0": 0.003, "r²SCAN": 0.003, "PBEsol": 0.002}, "spin_in_its_sphere_in_HSE06": {"p": 0.002}, "isotropic_a_MHz": {"HSE06": -1.23, "DD-PBE0": -1.02, "r²SCAN": -1.48, "PBEsol": -0.31}, "axial_b_MHz": {"HSE06": -0.16, "DD-PBE0": -0.15, "r²SCAN": -0.21, "PBEsol": -0.1}, "principal_values_in_HSE06_MHz": [-1.55, -1.09, -1.04], "axis_of_b_in_HSE06": "0.68 0.28 0.68", "quadrupole_coupling_eQVzz/h_MHz": {"HSE06": 25.4, "DD-PBE0": 24.7, "r²SCAN": 24.4, "PBEsol": 22.3}, "η_in_HSE06": 0.67}, {"nucleus": "¹³C", "count": 2, "place_Å": "0.37 1.12 -1.50", "from_the_nearest_atom_with_the_most_spin_Å": 2.22, "neighbours": "4 C at 1.44 to 1.58 Å", "spin_on_each_atom": {"HSE06": 0.04, "DD-PBE0": 0.04, "r²SCAN": 0.042, "PBEsol": 0.04}, "spin_in_its_sphere_in_HSE06": {"s": 0.009, "p": 0.024}, "isotropic_a_MHz": {"HSE06": 68.0, "DD-PBE0": 67.6, "r²SCAN": 72.0, "PBEsol": 67.6}, "core's_part_of_a_in_HSE06_MHz": -3.77, "axial_b_MHz": {"HSE06": 5.35, "DD-PBE0": 5.33, "r²SCAN": 5.47, "PBEsol": 5.17}, "principal_values_in_HSE06_MHz": [78.7, 63.3, 62.1], "axis_of_b_in_HSE06": "0.43 0.75 -0.50"}, {"nucleus": "¹³C", "count": 2, "place_Å": "-0.60 -1.87 -2.43", "from_the_nearest_atom_with_the_most_spin_Å": 2.17, "neighbours": "4 C at 1.50 to 1.56 Å", "spin_on_each_atom": {"HSE06": 0.033, "DD-PBE0": 0.033, "r²SCAN": 0.034, "PBEsol": 0.034}, "spin_in_its_sphere_in_HSE06": {"s": 0.006, "p": 0.015}, "isotropic_a_MHz": {"HSE06": 43.7, "DD-PBE0": 42.9, "r²SCAN": 46.2, "PBEsol": 40.9}, "core's_part_of_a_in_HSE06_MHz": -2.33, "axial_b_MHz": {"HSE06": 3.71, "DD-PBE0": 3.68, "r²SCAN": 3.77, "PBEsol": 3.54}, "principal_values_in_HSE06_MHz": [51.1, 40.3, 39.6], "axis_of_b_in_HSE06": "-0.50 0.62 0.60"}, {"nucleus": "¹³C", "count": 2, "place_Å": "1.23 -1.95 -0.62", "from_the_nearest_atom_with_the_most_spin_Å": 2.26, "neighbours": "4 C at 1.44 to 1.60 Å", "spin_on_each_atom": {"HSE06": 0.028, "DD-PBE0": 0.028, "r²SCAN": 0.029, "PBEsol": 0.028}, "spin_in_its_sphere_in_HSE06": {"s": 0.005, "p": 0.015}, "isotropic_a_MHz": {"HSE06": 33.1, "DD-PBE0": 32.4, "r²SCAN": 34.9, "PBEsol": 30.4}, "core's_part_of_a_in_HSE06_MHz": -2.57, "axial_b_MHz": {"HSE06": 3.4, "DD-PBE0": 3.38, "r²SCAN": 3.49, "PBEsol": 3.28}, "principal_values_in_HSE06_MHz": [39.9, 30.0, 29.4], "axis_of_b_in_HSE06": "0.66 -0.59 -0.46"}, {"nucleus": "¹³C", "count": 1, "place_Å": "0.22 -1.37 0.22", "from_the_nearest_atom_with_the_most_spin_Å": 1.4, "neighbours": "3 C at 1.40 to 1.44 Å and 1 Ge at 1.81 Å", "spin_on_each_atom": {"HSE06": -0.001, "DD-PBE0": 0.001, "r²SCAN": -0.006, "PBEsol": 0.007}, "spin_in_its_sphere_in_HSE06": {"s": -0.004, "p": -0.018}, "isotropic_a_MHz": {"HSE06": -27.9, "DD-PBE0": -26.0, "r²SCAN": -29.7, "PBEsol": -20.3}, "core's_part_of_a_in_HSE06_MHz": 3.39, "axial_b_MHz": {"HSE06": -1.41, "DD-PBE0": -1.46, "r²SCAN": -1.25, "PBEsol": -1.63}, "principal_values_in_HSE06_MHz": [-30.7, -26.6, -26.4], "axis_of_b_in_HSE06": "0.44 0.78 0.44"}, {"nucleus": "¹³C", "count": 1, "place_Å": "-1.56 -1.09 -1.56", "from_the_nearest_atom_with_the_most_spin_Å": 1.38, "neighbours": "4 C at 1.38 to 1.55 Å", "spin_on_each_atom": {"HSE06": 0.003, "DD-PBE0": 0.005, "r²SCAN": -0.002, "PBEsol": 0.011}, "spin_in_its_sphere_in_HSE06": {"s": -0.004, "p": -0.015}, "isotropic_a_MHz": {"HSE06": -24.0, "DD-PBE0": -22.3, "r²SCAN": -24.1, "PBEsol": -17.3}, "core's_part_of_a_in_HSE06_MHz": 2.94, "axial_b_MHz": {"HSE06": -1.72, "DD-PBE0": -1.73, "r²SCAN": -1.6, "PBEsol": -1.84}, "principal_values_in_HSE06_MHz": [-27.5, -22.8, -21.9], "axis_of_b_in_HSE06": "-0.05 1.00 -0.05"}], "agreement_between_methods": {"about": "Each is against HSE06. The overlap is 1 − Σ|s − s′|/Σ(|s| + |s′|) over all atoms, and is 1 where their spins are the same. The counts and the mean are over the shells above that have a principal value of 5 MHz or more in HSE06, and the mean is of the changes' sizes, in the principal value whose axis lies nearest to that of HSE06's largest.", "DD-PBE0": {"overlap_of_the_atoms'_spins": 0.99, "shells_with_the_same_sign_of_a": "7 of 7", "same_strongest_shell": true, "mean_change_in_the_largest_principal_value_percent": 4}, "r²SCAN": {"overlap_of_the_atoms'_spins": 0.98, "shells_with_the_same_sign_of_a": "7 of 7", "same_strongest_shell": true, "mean_change_in_the_largest_principal_value_percent": 7}, "PBEsol": {"overlap_of_the_atoms'_spins": 0.94, "shells_with_the_same_sign_of_a": "7 of 7", "same_strongest_shell": true, "mean_change_in_the_largest_principal_value_percent": 14}}, "host_crystal": {"space_group": "Fd-3m", "primitive_cell_Å": ["0.0000 1.7799 -1.7799", "-1.7799 -1.7799 0.0000", "0.0000 1.7799 1.7799"], "supercell_matrix": [[-3, 0, 3], [-3, 0, -3], [-3, -6, -3]], "nearest_image_Å": 10.7}, "run_times": ["a rough start in PBEsol or PBEsol+U, an HSE06 relaxation, and the couplings in HSE06 and then in the three other methods, in VASP (217 atoms): 2,566 s on 16 vCPUs (Intel Xeon)."]}